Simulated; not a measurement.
{"formula": "NaCaP3O9", "space_group": "P-1", "property": "electric field gradients and quadrupole couplings", "method": {"name": "r²SCAN", "program": "dft", "known_error": "In our tests on 74 crystals, 83 quadrupole couplings of various elements lay typically 10% from the measured ones, and within 25% four times in five, though small ones can be far off."}, "notes": ["The gradients are for atoms at rest. Vzz is the tensor's principal value of largest size. A coupling is the size of eQVzz/h, for the isotope's tabulated quadrupole moment Q (Stone, IAEA, INDC(NDS)-0833, 2021). A site's number counts its element's sites in the structure's order.", "The remaining notes are on the crystal's structure and ground state.", "The gap in r²SCAN is typically 20 to 30% too narrow, by our tests."], "values": {"sites": {"Na": {"Vzz_1e21_V_per_m2": -0.97, "asymmetry": 0.79, "Vzz_axis": "towards a neighbouring O", "isotope": "23Na", "quadrupole_coupling_size_MHz": 2.44, "highest_NQR_line_MHz": 1.34}, "Ca": {"Vzz_1e21_V_per_m2": 2.2, "asymmetry": 0.39, "isotope": "43Ca", "quadrupole_coupling_size_MHz": 2.17, "highest_NQR_line_MHz": 0.457}, "P1": {"Vzz_1e21_V_per_m2": -8.14, "asymmetry": 0.49}, "P2": {"Vzz_1e21_V_per_m2": -8.04, "asymmetry": 0.58}, "P3": {"Vzz_1e21_V_per_m2": -6.02, "asymmetry": 0.48}, "O1": {"Vzz_1e21_V_per_m2": 14.3, "asymmetry": 0.27, "isotope": "17O", "quadrupole_coupling_size_MHz": 8.85, "highest_NQR_line_MHz": 2.62}, "O2": {"Vzz_1e21_V_per_m2": 8.12, "asymmetry": 0.2, "isotope": "17O", "quadrupole_coupling_size_MHz": 5.02, "highest_NQR_line_MHz": 1.5}, "O3": {"Vzz_1e21_V_per_m2": 8.46, "asymmetry": 0.23, "isotope": "17O", "quadrupole_coupling_size_MHz": 5.23, "highest_NQR_line_MHz": 1.55}, "O4": {"Vzz_1e21_V_per_m2": 14.1, "asymmetry": 0.25, "isotope": "17O", "quadrupole_coupling_size_MHz": 8.73, "highest_NQR_line_MHz": 2.59}, "O5": {"Vzz_1e21_V_per_m2": 8.37, "asymmetry": 0.24, "isotope": "17O", "quadrupole_coupling_size_MHz": 5.18, "highest_NQR_line_MHz": 1.54}, "O6": {"Vzz_1e21_V_per_m2": 8.06, "asymmetry": 0.18, "isotope": "17O", "quadrupole_coupling_size_MHz": 4.99, "highest_NQR_line_MHz": 1.49}, "O7": {"Vzz_1e21_V_per_m2": 7.99, "asymmetry": 0.18, "isotope": "17O", "quadrupole_coupling_size_MHz": 4.95, "highest_NQR_line_MHz": 1.47}, "O8": {"Vzz_1e21_V_per_m2": 7.94, "asymmetry": 0.23, "isotope": "17O", "quadrupole_coupling_size_MHz": 4.91, "highest_NQR_line_MHz": 1.46}, "O9": {"Vzz_1e21_V_per_m2": 12.5, "asymmetry": 0.59, "isotope": "17O", "quadrupole_coupling_size_MHz": 7.75, "highest_NQR_line_MHz": 2.19}}}, "structure": {"cell": {"a": 6.734, "b": 6.943, "c": 7.633, "alpha": 83.57, "beta": 81.29, "gamma": 82.87}, "sites": [["Na", "2i", 0.0353, 0.1257, 0.1595], ["Ca", "2i", 0.4869, 0.7741, 0.863], ["P", "2i", 0.1157, 0.6147, 0.2198], ["P", "2i", 0.3106, 0.8351, 0.4477], ["P", "2i", 0.3329, 0.298, 0.7762], ["O", "2i", 0.1222, 0.3646, 0.7111], ["O", "2i", 0.1598, 0.7677, 0.0689], ["O", "2i", 0.1805, 0.4061, 0.1968], ["O", "2i", 0.191, 0.669, 0.3958], ["O", "2i", 0.2622, 0.8432, 0.6436], ["O", "2i", 0.2855, 0.0154, 0.3247], ["O", "2i", 0.328, 0.1167, 0.9043], ["O", "2i", 0.4191, 0.4573, 0.8448], ["O", "2i", 0.4569, 0.2563, 0.5859]], "relaxed_in": "r²SCAN", "starting_structure": "a calculated one from the Materials Project"}, "ground_state": {"method": "r²SCAN", "program": "dft", "energy_above_hull_meV_per_atom": 0, "magnetic_order": "none"}, "run_times": {"this_property": ["r²SCAN single point with electric field gradients (28 atoms, 120 k-points): 16 s on 16 vCPUs (AMD EPYC)."]}}